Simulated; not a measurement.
{"formula": "Ce(TeO3)2", "space_group": "P2_1/c", "property": "band gap under pressure", "method": {"name": "r²SCAN, from cells of slightly less and more volume with the shape and atoms relaxed, at 0 K", "program": "dft", "known_error": "In our tests of r²SCAN on nine mostly stiff crystals without moments, the gap's dE/d ln V was on average 1.0 eV from the measured one and its dE/dP 7 meV per GPa, though a soft crystal's error per GPa can be many times that."}, "notes": ["The slopes leave out spin–orbit coupling, which can change them.", "The remaining notes are on the crystal's structure and ground state.", "The gap in r²SCAN is typically 20 to 30% too narrow, by our tests.", "With spin–orbit coupling a gap in r²SCAN is usually too narrow, so it needn't be nearer the real one than the gap without."], "caution": "Some of these results are doubtful; see the notes after them.", "values": {"gap_slope_with_pressure_meV_per_GPa": 12.6, "gap_slope_with_log_volume_eV": -0.55, "least_direct_gap_slope_with_log_volume_eV": -0.55, "hydrostatic_bulk_modulus_GPa": 44.1}, "structure": {"cell": {"a": 7.077, "b": 11.184, "c": 8.532, "beta": 124.44}, "sites": [["Ce", "4e", 0.2443, 0.0915, 0.003], ["Te", "4e", 0.2264, 0.0783, 0.4585], ["Te", "4e", 0.3057, 0.7236, 0.5679], ["O", "4e", 0.0305, 0.0204, 0.707], ["O", "4e", 0.0632, 0.2227, 0.3841], ["O", "4e", 0.1133, 0.597, 0.5443], ["O", "4e", 0.3544, 0.0981, 0.3161], ["O", "4e", 0.4714, 0.7517, 0.3311], ["O", "4e", 0.5002, 0.5991, 0.5873]], "relaxed_in": "r²SCAN", "starting_structure": "a measured one from the Crystallography Open Database"}, "ground_state": {"method": "r²SCAN", "program": "dft", "energy_above_hull_meV_per_atom": 0, "band_gap_eV": 1.58, "band_gap_with_spin_orbit_eV": 1.46, "magnetic_order": "none"}, "notes_on_the_results": {"notes": ["With 2% less and more volume (steps of 0.02 in ln V), and the shape and atoms relaxed, the pressure changes by +0.96 and −0.80 GPa, which is a bulk modulus of 44.1 GPa. Each 1% of volume changes a by 0.21%, b by 0.21% and c by 0.47%, and the angles too.", "The r²SCAN gap changes by +10 meV when squeezed and by −12 meV when stretched, so dE/d ln V is −0.55 eV and dE/dP is 12.6 meV per GPa.", "The gap stays direct, so the least direct gap has nearly the same slope.", "A slope of under 1 eV in the volume is within the method's error, so even its sign is unsure.", "The remaining notes are on the crystal's structure and ground state.", "The ground state's band edges weren't searched for again with spin–orbit coupling, so its gap with that may be too wide."]}, "run_times": {"this_property": ["r²SCAN relaxation in a fixed cell, 9 runs (36 atoms, 90 k-points): from 37 s (4 steps) to 3.1 min (7 steps) on 16 vCPUs, summing to 16 min.", "r²SCAN single point with band energies, 3 runs (36 atoms, 20 k-points): from 15 s to 28 s (both of those: bands at 16 k-points) on 16 vCPUs, summing to 64 s.", "Together these used 4.6 vCPU-hours."]}}